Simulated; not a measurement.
{"formula": "Sr2TaMoO6", "space_group": "P2_1/c", "property": "electric field gradients and quadrupole couplings", "method": {"name": "r²SCAN+U (U = 2.7 eV on Mo)", "program": "dft", "known_error": "In our tests on 74 crystals, none a known magnet or with a U, 83 quadrupole couplings lay typically 10% from the measured ones, but small ones can be far off, and in four salts with nearly degenerate d orbitals Fe's Mössbauer splittings were mostly 1.6 to 3 times too large."}, "notes": ["The gradients are for atoms at rest. Vzz is the tensor's principal value of largest size. A coupling is the size of eQVzz/h, for the isotope's tabulated quadrupole moment Q (Stone, IAEA, INDC(NDS)-0833, 2021). A site's number counts its element's sites in the structure's order.", "Spin–orbit coupling is left out, which can move the gradients at and beside Ta. In our tests it moved some heavy elements' by next to nothing, and Bi's in Bi₂Se₃ by over half.", "The gradients are those of the magnetic state, whose order, uneven filling of the orbitals or slight distortion can give a site a gradient or an asymmetry that the structure's symmetry forbids. Where it makes a site's atoms differ, the largest is given. An NQR line leaves out the hyperfine field of that order, which would split it.", "The remaining notes are on the crystal's structure and ground state.", "The gap in r²SCAN+U may be too narrow, but a U on Mo or W can also open a gap in a crystal that is really a metal.", "r²SCAN+U can choose the wrong magnetic order, or give one to a crystal that really has none."], "caution": "Some of these results are doubtful; see the notes after them.", "structure": {"cell": {"a": 5.705, "b": 5.709, "c": 9.873, "beta": 125.22}, "sites": [["Sr", "4e", 0.2466, 0.0238, 0.7504], ["Ta", "2a", 0, 0, 0], ["Mo", "2d", 0.5, 0, 0.5], ["O", "4e", 0.1783, 0.2262, 0.4682], ["O", "4e", 0.2426, 0.7113, 0.4698], ["O", "4e", 0.3016, 0.0113, 0.2421]], "relaxed_in": "r²SCAN+U (U = 2.7 eV on Mo)", "starting_structure": "a calculated one from the Alexandria database"}, "values": {"sites": {"Sr": {"Vzz_1e21_V_per_m2": -3.86, "asymmetry": 0.85, "isotope": "87Sr", "quadrupole_coupling_size_MHz": 28.5, "highest_NQR_line_MHz": 4.45}, "Ta": {"Vzz_1e21_V_per_m2": 1.55, "asymmetry": 0.66, "isotope": "181Ta", "quadrupole_coupling_size_MHz": 119, "highest_NQR_line_MHz": 24.3}, "Mo": {"Vzz_1e21_V_per_m2": 0.53, "asymmetry": 0.17, "isotope": "95Mo", "quadrupole_coupling_size_MHz": 0.283, "highest_NQR_line_MHz": 0.084}, "O1": {"Vzz_1e21_V_per_m2": 2.99, "asymmetry": 0.4, "Vzz_axis": "towards a neighbouring Mo", "isotope": "17O", "quadrupole_coupling_size_MHz": 1.85, "highest_NQR_line_MHz": 0.539}, "O2": {"Vzz_1e21_V_per_m2": 2.89, "asymmetry": 0.4, "Vzz_axis": "towards a neighbouring Mo", "isotope": "17O", "quadrupole_coupling_size_MHz": 1.79, "highest_NQR_line_MHz": 0.522}, "O3": {"Vzz_1e21_V_per_m2": 2.91, "asymmetry": 0.3, "Vzz_axis": "towards a neighbouring Mo", "isotope": "17O", "quadrupole_coupling_size_MHz": 1.8, "highest_NQR_line_MHz": 0.531}}}, "ground_state": {"method": "r²SCAN+U", "program": "dft", "energy_above_hull_meV_per_atom": 0, "magnetic_order": "antiferromagnetic"}, "notes_on_the_results": {"notes": ["By Löwdin's projections, O1's p orbital along the axis of Vzz holds 1.61 electrons, and the two across it 1.70 each on average; O2's p orbital along the axis of Vzz holds 1.61 electrons, and the two across it 1.70 each on average; O3's p orbital along the axis of Vzz holds 1.61 electrons, and the two across it 1.69 each on average. These counts move charge from anions to cations, so they compare only between sites with like neighbours, and to about 0.03 electron. In our tests an imbalance of under 0.2 electron followed the gradient poorly.", "Where the asymmetry is near 1, Vzz's sign and axis say little.", "The remaining notes are on the crystal's structure and ground state.", "The lowest calculated mixture of competing phases rests on the fitted energy of Mo, with which that metal's compounds are usually off by 0.1 eV for each of its atoms, and seldom by over 0.3. Alloys and other metal-rich compounds of Mo are left out in r²SCAN+U, and one of them might lower the mixture."]}, "run_times": {"this_property": ["r²SCAN+U single point with electric field gradients (20 atoms, 150 k-points, spin-polarised): 41 s on 16 vCPUs (AMD EPYC).", "r²SCAN+U single point (20 atoms, 150 k-points, spin-polarised): 44 s on 16 vCPUs (AMD EPYC).", "Together these used 23 vCPU-minutes."]}}